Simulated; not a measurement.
{"formula": "MgHg3Te4", "space_group": "Pmn2_1", "property": "electronic permittivity and Born charges", "method": {"name": "HSE06 perturbation theory, with the ions held, on the structure from r²SCAN+rVV10", "program": "dft", "known_error": "In our tests of HSE06 on 19 crystals without moments, the electronic permittivity was typically 2% from the measured one, and at worst 35% too low."}, "notes": ["The structure's stability wasn't tested in HSE06.", "The remaining notes are on the crystal's structure and ground state.", "The ground state's band edges weren't searched for again with spin–orbit coupling, so its gap with that may be too wide. The ground state's two gaps alone don't show whether spin–orbit coupling has inverted the bands.", "With spin–orbit coupling a gap in r²SCAN+rVV10 is usually too narrow, unless the bands are inverted, so it needn't be nearer the real one than the gap without."], "caution": "Some of these results are doubtful; see the notes after them.", "values": {"electronic_permittivity": null, "refractive_index": null, "principal_refractive_indices": null, "birefringence": null, "reflectance_below_the_gap": null, "electronic_polarisability_Å3_per_formula_unit": null, "electronic_permittivity_tensor": null, "born_charges_e": null}, "structure": {"cell": {"a": 9.175, "b": 7.948, "c": 7.549}, "sites": [["Mg", "2a", 0, 0.1667, 0], ["Hg", "2a", 0, 0.834, 0.5015], ["Hg", "4b", 0.2501, 0.6662, 0.0017], ["Te", "2a", 0, 0.1676, 0.3693], ["Te", "2a", 0, 0.8371, 0.8761], ["Te", "4b", 0.2475, 0.3315, 0.8764]], "relaxed_in": "r²SCAN+rVV10", "starting_structure": "a calculated one from the Alexandria database"}, "ground_state": {"method": "r²SCAN+rVV10", "program": "dft", "energy_above_hull_meV_per_atom": 18, "magnetic_order": "none"}, "notes_on_the_results": {"notes": ["The numbers that follow are only as calculated, and are too unsure to count as results. The response to a field didn't converge with the k-points of our usual mesh, and no finer one was run.", "Electronic permittivity ε∞, with the ions held: 8.65 along a, 8.43 along b and 8.43 along c, with a mean of 8.50. Well below the gap and above the vibrations, the mean gives a refractive index of 2.916, and the birefringence is 0.038.", "Born charges in e, as means over directions: Mg +1.93, Hg1 +2.71, Hg2 +2.70, Te1 −2.60, Te2 −2.54, Te3 −2.45.", "Where the gap without exact exchange is narrow or closed, as it is here, HSE06's electronic permittivity can be far off.", "Spin–orbit coupling more than halves the gap in r²SCAN+rVV10, so these values, which leave it out, may be far off.", "The remaining notes are on the crystal's structure and ground state.", "In r²SCAN+rVV10, a gap as narrow as this crystal's is often half the real one, or less."]}, "run_times": {"this_property": ["HSE06 single point (16 atoms, 3×3×3 k-mesh): 61 s on 16 vCPUs (Intel Xeon).", "HSE06 DFPT permittivity and Born charges with their ground state (16 atoms, 3×3×3 k-mesh): 60 min on 32 vCPUs (Intel Xeon).", "Together these used 32 vCPU-hours."]}}